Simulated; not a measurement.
{"formula": "Ca4Sb2S", "space_group": "I-42d", "property": "surface energy and band edges", "of": {"face": "(0 0 1)", "termination": "half a plane of Sb, with 2 Ca at 0.67 Å beneath it as cut"}, "method": {"name": "r²SCAN+rVV10 on a slab", "program": "dft"}, "notes": ["The cut leaves half of one plane on each side, and a face that ends in a whole plane can have very different values.", "The slab is bare and stoichiometric. A learned potential (PET-OMat) chose its cut and starting positions, from which r²SCAN+rVV10 relaxed it, with its middle held.", "The values leave out spin–orbit coupling.", "The remaining notes are on the crystal's structure and ground state.", "The gap in r²SCAN+rVV10 is typically 20 to 30% too narrow, by our tests.", "With spin–orbit coupling a gap in r²SCAN+rVV10 is usually too narrow, so it needn't be nearer the real one than the gap without."], "caution": "Some of these results are doubtful; see the notes after them.", "structure": {"cell": {"a": 9.103, "c": 9.419}, "sites": [["Ca", "16e", 0.071, 0.1903, 0.3041], ["Sb", "8d", 0.3724, 0.25, 0.125], ["S", "4a", 0, 0, 0]], "relaxed_in": "r²SCAN+rVV10", "starting_structure": "a calculated one from the Materials Project", "slab": {"atoms": 42, "thickness_A": 14.1, "surface_cell": {"a": 9.1, "b": 9.1, "gamma": 90.0}}}, "values": {"surface_energy_J_per_m2": null, "ionisation_energy_eV": null, "electron_affinity_eV": null}, "ground_state": {"method": "r²SCAN+rVV10", "program": "dft", "energy_above_hull_meV_per_atom": 68, "magnetic_order": "none"}, "notes_on_the_results": {"notes": ["More than 3.5 Å below the face, neighbouring atoms move 0.5 Å against each other as the slab relaxes, so it may no longer be a piece of this crystal. So its figures are unreliable, and none is given as a value.", "The cut breaks 14.5 Ca–Sb (3.05 to 3.39 Å) bonds per nm², besides 4.8 Ca–S (3.41 Å) contacts, for the two new faces together."], "on_the_method": {"known_error": "None applies, since it gives no value."}}, "run_times": {"this_property": ["The learned potential PET-OMat, first guess at the structure, which DFT may not use (14 atoms): 7 s on 4 vCPUs (Intel Xeon).", "The learned potential PET-OMat, screening and relaxations of candidate slabs, 5 runs (at most 128 atoms): from 71 s (1 face) to 5.4 min (12 faces) on 16 vCPUs, summing to 12 min.", "r²SCAN+rVV10 single point, 32 runs: from 8 s (28 atoms, 9 k-points, cell with vacuum) to 8.9 min (140 atoms, 18 k-points, cell with vacuum) on 16 vCPUs, summing to 74 min.", "r²SCAN+rVV10 single point, 5 runs (14 atoms): from 17 s (54 k-points) to 51 s (42 k-points) on 4 vCPUs (Intel Xeon), summing to 2.7 min.", "r²SCAN+rVV10 relaxation in a fixed cell, 8 runs (cell with vacuum): from 19 s (42 atoms, 4 k-points, 5 steps) to 5.3 min (140 atoms, 6 k-points, 6 steps) on 16 vCPUs, summing to 12 min.", "r²SCAN+rVV10 single point with band energies, 3 runs (cell with vacuum): from 83 s (42 atoms, 16 k-points, bands at 20 k-points) to 7.3 min (140 atoms, 8 k-points, bands at 10 k-points) on 16 vCPUs (AMD EPYC), summing to 12 min.", "r²SCAN+rVV10 single point with band energies, 2 runs (14 atoms, bands at 1 k-point): 14 s (45 k-points) and 15 s (3×3×3 k-mesh) on 4 vCPUs (Intel Xeon).", "HSE06 single point, 4 runs: from 39 s (14 atoms, 45 k-points) to 5.0 min (56 atoms, 6 k-points, cell with vacuum) on 16 vCPUs, summing to 12 min.", "Together these used 33 vCPU-hours.", "These runs were for 9 cuts of its faces together."]}}